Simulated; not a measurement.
{"formula": "Na2RhF8", "space_group": "C2/m", "property": "refractive index and optical absorption", "method": {"name": "r²SCAN by independent particles, moved to HSE06's gap, without excitons, local fields, phonons or spin–orbit coupling", "program": "dft", "known_error": "We have no test on magnets, and in our tests on 54 other crystals with direct gaps over 1.2 eV, it missed the refractive index measured below the gap by 3% on average."}, "notes": ["The onsets share the error of HSE06's gap. In our one test on a magnet of a 4d or 5d metal HSE06's gap was about 2 eV wider than the measured one, and in 44 magnetic insulators of 3d metals it missed by 0.7 eV on average.", "The remaining notes are on the crystal's structure and ground state.", "r²SCAN can choose the wrong magnetic order, or give one to a crystal that really has none."], "caution": "Some of these results are doubtful; see the notes after them.", "values": {"refractive_index_at_long_wavelengths": 1.69, "electronic_permittivity": 2.87, "refractive_index_at_589_nm": 1.8, "refractive_index_at_589_nm_by_polarisation": {"at 4° from b": 1.69, "at 21° from a": 1.8, "at 44° from c": 1.9}, "birefringence_at_long_wavelengths": 0.185, "birefringence_at_589_nm": 0.211, "abbe_number": null, "onset_of_direct_absorption_at_1_per_μm_eV": 2.19, "onset_above_band_gap_eV": 0.03, "onset_of_direct_absorption_at_10_per_μm_eV": 3.13, "direct_absorption_at_589_nm_per_μm": 0, "efficiency_of_an_ideal_solar_cell_0.5_μm_thick_by_direct_absorption_percent": 10.1}, "structure": {"cell": {"a": 9.716, "b": 7.212, "c": 4.692, "beta": 113.26}, "sites": [["Na", "4i", 0.3344, 0, 0.6613], ["Rh", "2a", 0, 0, 0], ["F", "4i", 0.1192, 0, 0.78], ["F", "4i", 0.424, 0, 0.2814], ["F", "8j", 0.1275, 0.1804, 0.2638]], "relaxed_in": "r²SCAN", "starting_structure": "a calculated one from the Alexandria database"}, "ground_state": {"method": "r²SCAN", "program": "dft", "energy_above_hull_meV_per_atom": 23, "magnetic_order": "antiferromagnetic"}, "notes_on_the_results": {"notes": ["Every transition is moved up by 1.64 eV, which makes the least direct gap 2.16 eV, as in HSE06. That is also its band gap.", "The transition across r²SCAN's least direct gap is forbidden or nearly so: its Kane energy 2|p|²/m is under 0.01 eV. No transition at that point up to 3.0 eV higher has a mean Kane energy of 1 eV.", "Some polarisation reaches 1 per μm at 2.17 eV, and each has done so by 2.88 eV. But they don't all reach it at once until 3.15 eV.", "Up to 9 eV, the mean ε₂, smoothed by 0.1 eV, has 6 peaks, of which the lowest in energy and the most prominent are 1.2 at 3.2 eV, 3.7 at 4.4 eV, 6.1 at 5.1 eV and 3.3 at 7.8 eV.", "The mean index rises by 0.0583 from 656 to 486 nm, for an Abbe number of 13.7, which doesn't count, since the crystal absorbs at or near those wavelengths.", "Sunlight (AM1.5G) offers 11.3 mA/cm² above the band gap of 2.16 eV, of which a film 500 nm thick on a mirror, with no reflection at its front, absorbs 5.9. With only the radiative loss of a perfect absorber with that gap, a film's efficiency would be 10.1%. That is as uncertain as the absorption near the edge.", "The shift exceeds the gap that it corrects, so the strength of the absorption near the edge is uncertain. Where that absorption is strong, the index is uncertain too, even at long wavelengths. In a magnet one shift for all transitions is crude, and those within an ion's own shell, which colour many such crystals, are missing.", "The remaining notes are on the crystal's structure and ground state.", "Without a U, the gap in r²SCAN of a compound with moments on an open d shell can be several times too narrow.", "The ground state leaves out spin–orbit coupling, which is strong on Rh, and can change or remove the moments, and with them the order and any gap."]}, "run_times": {"this_property": ["HSE06 single point with band energies (22 atoms, 30 k-points, bands at 8 k-points, spin-polarised): 81 s on 16 vCPUs (Intel Xeon).", "r²SCAN single point with independent-particle optics (22 atoms, 144 k-points, 72-point k-mesh for the optics, 167 bands, k·p interpolation between the k-points, spin-polarised): 1.9 min on 16 vCPUs (Intel Xeon).", "r²SCAN single point with independent-particle optics (22 atoms, 144 k-points, 1 k-point for the optics, 39 empty bands, spin-polarised): 62 s on 16 vCPUs (Intel Xeon).", "Together these used 68 vCPU-minutes."]}}